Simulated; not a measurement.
{"formula": "CsNa2SbO4", "space_group": "I-42m", "property": "relaxed structure and formation energy", "method": {"name": "r²SCAN", "program": "dft", "known_error": "On oxides and halides in our tests, it missed measured formation enthalpies by 0.07 eV per atom and volumes by 1% on average. Its competing phases and elements may have used any of our builds. Put on one zero, their energies agreed within 0.13 meV per atom in nine of ten, but about one magnetic run in fifty ended in another state."}, "notes": ["A learned potential took the relaxation's first steps, and DFT finished it. No distortion of lower symmetry was looked for, except any that an order of spins or orbitals brings, so the crystal may be unstable against one.", "The values with spin–orbit coupling rest on a further run, with no atom moved. All the others leave it out.", "The hull is built from a list of measured and predicted phases of these elements, in the same method. Most of those were relaxed by a learned potential and then loosely by DFT, which in a few left the potential's cell as it was.", "The formation energy is relative to bcc Cs, bcc Na, rhombohedral Sb and O₂ molecules.", "Our list of phases has no other structure of this formula, so none was compared.", "The gap in r²SCAN is typically 20 to 30% too narrow, by our tests."], "structure": {"cell": {"a": 6.032, "c": 7.985}, "sites": [["Cs", "2a", 0, 0, 0], ["Na", "4d", 0, 0.5, 0.25], ["Sb", "2b", 0, 0, 0.5], ["O", "8i", 0.1794, 0.1794, 0.3615]], "relaxed_in": "r²SCAN", "before_relaxation": {"source": "a calculated one from the Alexandria database", "space_group": "I-42m", "cell": {"a": 6.096, "c": 8.187}, "sites": [["Cs", "2a", 0, 0, 0], ["Na", "4d", 0, 0.5, 0.25], ["Sb", "2b", 0, 0, 0.5], ["O", "8i", 0.1803, 0.1803, 0.363]]}}, "values": {"formation_energy_eV_per_atom": -1.715, "energy_above_hull_meV_per_atom": 75, "cohesive_energy_eV_per_atom": 3.81, "band_gap_eV": 3.18, "gap_is_direct": true, "least_direct_gap_eV": 3.18, "density_g_per_cm3": 4.17, "volume_Å3_per_atom": 18.16, "magnetic_order": "none", "formation_energy_with_spin_orbit_eV_per_atom": -1.711, "band_gap_with_spin_orbit_eV": 3.13, "least_direct_gap_with_spin_orbit_eV": 3.13, "dimensions_of_bonding": 3, "is_polar": false, "nearest_neighbours_Å": {"Sb–O": 1.89, "Na–O": 2.39, "Cs–O": 2.95}, "neighbours": {"Cs": "8 O (4 at 2.95 and 4 at 3.27 Å) [distorted CsO₈ triangular dodecahedron]", "Na": "4 O at 2.39 Å [NaO₄, with angles of 98 and 136°]", "Sb": "4 O at 1.89 Å [SbO₄ tetrahedron]", "O": "1 Sb at 1.89 Å, 2 Na at 2.39 Å and 2 Cs at 2.95 and 3.27 Å"}, "shortest_distances_of_other_pairs_Å": {"Cs–Na": 3.62, "Na–Sb": 3.62, "Cs–Sb": 3.99, "Na–Na": 3.99}, "lowest_mixture_of_other_formulas": [{"formula": "Na3SbO4", "space_group": "P2/c", "share_of_atoms": 0.667, "formation_energy_eV_per_atom": -1.829, "structure_is_from": "the Materials Project"}, {"formula": "Cs3SbO4", "space_group": "Pnma", "share_of_atoms": 0.333, "formation_energy_eV_per_atom": -1.711, "structure_is_from": "the Materials Project"}], "energy_above_that_mixture_meV_per_atom": 75}, "notes_on_the_results": {"notes": ["Through its 4 O, Na shares corners with 4 Na (Na–O–Na 127°) and 4 Sb. Through its 4 O, Sb shares corners with 8 Na. That count leaves out Cs.", "No moments survive from a start with parallel spins.", "The band gap is direct, at Γ."]}, "run_times": {"relaxation_and_ground_state": ["The learned potential PET-MAD, first guess at the structure, which DFT may not use (8 atoms): 9 s on 4 vCPUs (AMD EPYC).", "r²SCAN single point, 3 runs (8 atoms): from 5 s (75 k-points) to 14 s (7×7×7 k-mesh) on 4 vCPUs (Intel Xeon), summing to 31 s.", "r²SCAN relaxation (8 atoms, 75 k-points, 5 steps): 13 s on 4 vCPUs (Intel Xeon).", "r²SCAN single point with band energies, 2 runs (8 atoms, 75 k-points): 8 s (bands at 14 k-points) and 15 s (bands at 59 k-points) on 4 vCPUs (Intel Xeon).", "r²SCAN+SOC single point with band energies (8 atoms, 75 k-points, bands at 8 k-points): 16 s on 4 vCPUs (Intel Xeon).", "Together these used 6.1 vCPU-minutes."]}}